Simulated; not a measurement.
{"formula": "Sr4HfO6", "space_group": "R-3c", "property": "Seebeck coefficient against doping and temperature", "of": {"carriers": "holes"}, "method": {"name": "Boltzmann equation at a constant relaxation time, on HSE06's bands with spin–orbit coupling, as our own script fitted them to its levels and r²SCAN's", "program": "The DFT code and BoltzTraP2 26.3.1", "known_error": "In our only tests with gaps over 1 eV in r²SCAN, on three oxides and TiCoSb, whose gaps reach 2.2 eV, it fell short of all 14 measured coefficients, typically by a third."}, "notes": ["BoltzTraP2 interpolated the bands from 115 k-points that symmetry leaves distinct, and misses further points near the edges by about 3 meV.", "Each mass is that of one parabolic band with as many holes and the same conductivity or Seebeck coefficient.", "The values without an axis are for grains of all orientations side by side.", "While one sign of carrier conducts, the coefficient depends on how the relaxation time changes with energy, and not on its length. The second set of values has scattering in proportion to the density of states, which in doped crystals missed measurements by more, nearly always falling short, and sometimes had the wrong sign.", "Doping only moves the Fermi level in the static crystal's bands, which is crude at 10²¹ per cm³. Phonon drag and polarons are left out, and whether the crystal can be so doped or so heated isn't calculated.", "The remaining notes are on the crystal's structure and ground state.", "The gap in r²SCAN is typically 20 to 30% too narrow, by our tests."], "caution": "Some of these results are doubtful; see the notes after them.", "structure": {"cell": {"a": 9.924, "c": 12.12}, "sites": [["Sr", "6a", 0, 0, 0.25], ["Sr", "18e", 0.3572, 0, 0.25], ["Hf", "6b", 0, 0, 0], ["O", "36f", 0.0271, 0.1838, 0.3984]], "relaxed_in": "r²SCAN", "starting_structure": "a calculated one from the Alexandria database"}, "values": {"net_doping_per_cm3": [1e+18, 1e+19, 1e+20, 1e+21], "seebeck_coefficient_microvolt_per_K": {"300 K": [714, 516, 326, 160], "600 K": [821, 622, 425, 233], "900 K": [868, 670, 472, 276]}, "seebeck_coefficient_with_scattering_by_density_of_states_microvolt_per_K": {"300 K": [567, 370, 183, 56], "600 K": [720, 522, 326, 150], "900 K": [799, 601, 404, 216]}, "seebeck_coefficient_by_axis_microvolt_per_K": {"a": {"300 K": [710, 513, 324, 165], "600 K": [821, 623, 425, 233], "900 K": [867, 669, 471, 275]}, "c": {"300 K": [721, 523, 329, 149], "600 K": [819, 621, 423, 231], "900 K": [871, 672, 474, 279]}}, "conductivity_over_relaxation_time_1e18_per_ohm_m_s": {"300 K": [0.0056, 0.056, 0.54, 4.4], "600 K": [0.0033, 0.033, 0.33, 3.0], "900 K": [0.0025, 0.025, 0.25, 2.4]}, "conductivity_over_relaxation_time_by_axis_1e18_per_ohm_m_s": {"a": {"300 K": [0.0059, 0.058, 0.56, 4.5], "600 K": [0.0035, 0.035, 0.34, 3.2], "900 K": [0.0026, 0.026, 0.26, 2.5]}, "c": {"300 K": [0.0051, 0.051, 0.5, 4.2], "600 K": [0.003, 0.03, 0.3, 2.7], "900 K": [0.0023, 0.023, 0.23, 2.2]}}, "fermi_level_below_the_valence_band_top_eV": {"300 K": [-0.14, -0.08, -0.02, 0.05], "600 K": [-0.37, -0.25, -0.13, 0.0], "900 K": [-0.61, -0.43, -0.25, -0.07]}, "conductivity_mass_in_electron_masses": {"300 K": [5.0, 5.0, 5.2, 6.4], "600 K": [8.5, 8.5, 8.6, 9.3], "900 K": [11, 11, 11, 12]}, "seebeck_mass_in_electron_masses": {"300 K": [5.5, 5.5, 5.8, 6.7], "600 K": [6.3, 6.3, 6.3, 6.3], "900 K": [6.1, 6.1, 6.1, 6.0]}, "highest_power_factor_over_relaxation_time_1e10_W_per_m_K2_s": {"300 K": 11, "600 K": 16, "900 K": 18}, "doping_at_that_power_factor_per_cm3": {"300 K": 1e+21, "600 K": 1e+21, "900 K": 1e+21}, "seebeck_coefficient_at_that_power_factor_microvolt_per_K": {"300 K": 160, "600 K": 233, "900 K": 276}, "gap_of_these_bands_eV": 5.31}, "ground_state": {"method": "r²SCAN", "program": "dft", "energy_above_hull_meV_per_atom": 66, "magnetic_order": "none"}, "notes_on_the_results": {"notes": ["The holes are so heavy that they may hop rather than move in bands, which the calculation assumes.", "The bands are r²SCAN's, corrected by a fit to HSE06's own levels at 36 k-points. Near the edges the fit misses a point that is left out of it by about 4 meV, on average.", "The bands have a gap of 5.31 eV, against a gap of 4.29 eV in r²SCAN with spin–orbit coupling.", "Within 0.3 eV of their top, the valence bands have maxima at Γ (one valley), at Γ (one valley, 0.06 eV lower), at the zone-boundary point k = (0, 1, 0.5) (one valley, shared by 2 bands, 0.07 eV lower), at Γ (one valley, 0.14 eV lower) and further off at other points. Here k is in the reciprocal axes of the conventional cell. Valleys with a barrier of under 15 meV between them count as one.", "The highest power factor is sought among the dopings of 10¹⁷ to 10²¹ per cm³ that give the coefficient the carriers' own sign, and leave the Fermi level within 0.5 eV of the gap. At 300, 600 and 900 K it is still rising at one of those limits."]}, "run_times": {"this_property": ["r²SCAN+SOC single point with band energies, 7 runs (22 atoms, 32 k-points): from 12 s (bands at 4 k-points) to 55 s (bands at 52 k-points) on 16 vCPUs (AMD EPYC), summing to 3.1 min.", "Gaussian-process model of a hybrid's correction to the bands, 3 runs: 1 to 2 s each on 4 vCPUs (Intel Xeon), summing to 4 s.", "HSE06+SOC single point with band energies, 5 runs (22 atoms, 3×3×3 k-mesh, bands at 6 k-points, light settings): 1.9 to 2.3 min each on 32 vCPUs (AMD EPYC), summing to 10 min.", "BoltzTraP2, band interpolation and Boltzmann transport (22 atoms, 23 bands, 115 irreducible k-points): 6 s on 4 vCPUs (Intel Xeon).", "BoltzTraP2, band interpolation and search for valleys (22 atoms, 23 bands, 115 irreducible k-points): 2 s on 4 vCPUs (Intel Xeon).", "Together these used 6.4 vCPU-hours."]}}